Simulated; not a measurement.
{"formula": "Ca2ScPd4Sn3", "space_group": "P-4m2", "property": "Mössbauer parameters", "of": {"nucleus": "119Sn"}, "method": {"name": "r²SCAN", "program": "dft", "known_error": "In our tests its isomer shifts missed 27 measured ones by 0.12 mm/s on average, and its splittings were typically a quarter off, and too large for tin(II)."}, "notes": ["The parameters are for atoms at rest. Velocities are for the γ ray of 23.87 keV. The splitting has the sign of eQVzz, for the excited level's tabulated quadrupole moment Q of −132 mb (Stone, IAEA, INDC(NDS)-0833, 2021). A site's number counts its element's sites in the structure's order.", "The isomer shift is against CaSnO₃ or SnO₂, from the density at the nucleus by a straight line that is fitted to the measured shifts of 27 sites. How well it ranks similar crystals hasn't been tested.", "Spin–orbit coupling is left out, which can move the gradients at and beside Sn. In our tests it moved some heavy elements' by next to nothing, and Bi's in Bi₂Se₃ by over half."], "structure": {"cell": {"a": 4.449, "c": 11.206}, "sites": [["Ca", "2g", 0, 0.5, 0.2645], ["Sc", "1a", 0, 0, 0], ["Pd", "1c", 0.5, 0.5, 0.5], ["Pd", "1d", 0, 0, 0.5], ["Pd", "2g", 0, 0.5, 0.8598], ["Sn", "1b", 0.5, 0.5, 0], ["Sn", "2g", 0, 0.5, 0.6281]], "relaxed_in": "r²SCAN", "starting_structure": "a calculated one from the Alexandria database"}, "values": {"sites": {"Sn1": {"isomer_shift_mm_per_s": 1.61, "quadrupole_splitting_mm_per_s": -0.64, "Vzz_1e21_V_per_m2": 7.7, "asymmetry": 0, "Vzz_axis": "along c"}, "Sn2": {"isomer_shift_mm_per_s": 1.76, "quadrupole_splitting_mm_per_s": -0.26, "Vzz_1e21_V_per_m2": 2.84, "asymmetry": 0.79, "Vzz_axis": "at right angles to c"}}, "mean_isomer_shift_mm_per_s": 1.71}, "ground_state": {"method": "r²SCAN", "program": "dft", "energy_above_hull_meV_per_atom": 92, "magnetic_order": "none"}, "notes_on_the_results": {"notes": ["At Sn2, a coarser mesh of k-points changes the quadrupole splitting by 0.01 mm/s.", "By Löwdin's projections, Sn1's valence shell holds 1.42 s and 3.26 p electrons, of which the p orbital along the axis of Vzz holds 1.05 electrons, and the two across it 1.10 each on average; Sn2's valence shell holds 1.41 s and 3.00 p electrons, of which the p orbital along the axis of Vzz holds 1.01 electrons, and the two across it 1.00 each on average. These counts move charge from anions to cations, so they compare only between sites with like neighbours, and to about 0.03 electron. In our tests an imbalance of under 0.2 electron followed the gradient poorly. In a few test crystals an s electron was worth about +3.6 mm/s of shift, and a p electron −0.4."]}, "run_times": {"this_property": ["r²SCAN single point with electric field gradients (10 atoms, 1,690 k-points): 20 s on 16 vCPUs (AMD EPYC).", "r²SCAN single point with electric field gradients (10 atoms, 784 k-points): 67 s on 4 vCPUs (Intel Xeon).", "r²SCAN single point (10 atoms, 384 k-points): 68 s on 4 vCPUs (Intel Xeon).", "Together these used 14 vCPU-minutes."]}}